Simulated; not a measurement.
{"material": "rutile TiO₂ with 2 Nd for Ti and 1 O vacancy in 16 formula units, in the lowest arrangement found, stress-free", "wanted": "its permittivity, soft modes and gap, as a capacitor's dielectric", "series": ["rutile TiO₂ with 2 M for Ti and 1 O vacancy in 16 formula units, in the lowest arrangement found, stress-free: M changes", "rutile TiO₂ with n times 2 Nd for Ti and 1 O vacancy, in the lowest arrangement found, stress-free: the share changes"], "method": "Plane-wave PAW DFT in VASP 6.6.1 (a patched build, r10), at 0 K and without spin, in a neutral periodic cell, Ti₁₄Nd₂O₃₁. It has a cutoff of 600 eV, mostly the GW potentials, a correction for Pulay stress, and 8 k-points, moved a quarter of a step off Γ. The 4f shell of Nd is held in the core. The learned potential PET-MAD relaxed all 44 distinct arrangements of the added and missing atoms. It then searched for distortions from 218 shaken starts, and PBEsol relaxed its lowest 5 minima and went on from the lowest. The arrangements had two searches, of which the second and longer favoured symmetric ones, and replaced the first only if PBEsol put it 3 meV per formula unit lower. As the cell repeats, its added Nd atoms form endless rows of sites under 4.7 Å apart. Each functional relaxed the atoms and the lattice itself, and went on downhill wherever a vibration at Γ was unstable, alone or with a strain, whose stiffness was taken from the learned potential. So only distortions with this cell's period were tried. Force constants are by central differences: along all 138 directions in PBEsol, and along the soft and polar ones (22 in r²SCAN+rVV10 and 32 in the LDA) in the others, with PBEsol's between the rest. Optical permittivities and Born charges are by perturbation theory, which VASP doesn't have for meta-GGAs. So each permittivity that is labelled r²SCAN+rVV10 has that functional's structure and forces, but PBEsol's optical part and Born charges on that structure. For fields of 1 MV/cm, the atoms are relaxed at fixed strain under the field's forces on their zero-field Born charges, with the symmetry that the field leaves. Gaps are on a finer mesh through Γ. A hybrid's is for the r²SCAN+rVV10 structure, as PBEsol's gap there plus the hybrid's change from it on a coarse mesh. The dielectric-dependent hybrid is PBE0 with its share of exact exchange set to 1 over PBEsol's mean optical permittivity there.", "definitions": "Permittivities are relative and at fixed strain, for one domain with classical ions at 0 K, and have no part from moving walls, hopping defects or carriers. a, b and c are the conventional axes of the ideal rutile structure, as this cell deforms them. Where it shears them, values along a, b and c are along the three perpendicular directions that lie nearest to them. A mean is a third of the trace. A numerical range is for every force constant being 0.1 eV/Å² stiffer or softer, and a permittivity is given as over a value where a direction that carries a dipole is too flat to resolve. The permittivity between two fields is the change in electric displacement over the change in field, each applied to the relaxed cell. An axis's soft mode is the lowest transverse vibration that gives at least a tenth of the ions' permittivity along it, or else the one that gives most. Where several give about a tenth, a slight change in the forces can change which that is. A negative frequency is an imaginary one. A polar distortion is one that allows a polarisation which the ions on their ideal sites wouldn't, and may be only a dopant's off-centring. Shifts are from the nearest ideal sites, less the anions' mean shift. Their polarisation has no part from the electrons, and includes that of the atoms that move around a dopant or vacancy, which isn't ferroelectricity. Space groups hold within 0.012 Å, and coordinations are Hoppe's effective ones. A cell's framework is the bonds of the cations on Ti's sites, up to 1.3 times each one's mean length. The cell counts as its phase while it keeps most of the ideal framework's bonds, gains few others, and keeps roughly its shape, so it may be tilted, distorted, or rebuilt around a dopant.", "known_errors": ["Against measurements, where the first method is judged by marks that were set beforehand. In these checks alone, a cell with any polar distortion counts as having a 1/ε of 0, since none of the measured crystals is ferroelectric.", "1/ε of rutile, anatase, SnO₂ and GeO₂ at room temperature, in r²SCAN+rVV10, PBEsol and the LDA: 7 values are off by a mean 27%, 31% and 21%, or with signs −23%, −31% and −19% (mark 20%). That misses.", "1/ε of rutile, titanates and BaZrO₃ under 50 K, in r²SCAN+rVV10, PBEsol and the LDA: 6 values are off by a mean 32%, 49% and 31%, or with signs −27%, −49% and −2.7% (mark 20%). That misses.", "1/ε between undoped oxides or their axes, in r²SCAN+rVV10, PBEsol and the LDA: 20 changes are off by 23%, 24% and 26% of their mean size (mark 50%); the sign is right in 20, 20 and 20 of 20 (mark 80%). That passes. Scored again afterwards, with each polar cell's own permittivity: 20 changes are off by 24%, 26% and 26% of their mean size; the sign is right in 20, 19 and 20 of 20.", "1/ε with doping or alloying, in rutile, perovskites and MgO, where Al in rutile has only a sign, in r²SCAN+rVV10, PBEsol and the LDA: 7 changes are off by 132%, 122% and 136% of their mean size (mark 50%); the sign is right in 8, 5 and 7 of 10 (mark 80%). That misses. Scored again afterwards, with each polar cell's own permittivity: 7 changes are off by 62%, 72% and 63% of their mean size; the sign is right in 8, 6 and 7 of 10.", "SrTiO₃'s permittivity between ±1 MV/cm at room temperature, from a fit that is probably extrapolated, and which of two directions in rutile a field lowers more, in r²SCAN+rVV10, PBEsol and the LDA: 1 value is off by 39%, 54% and 17%, or with signs 39%, 54% and 17% (mark 30%); the sign is right in 1, 1 and 1 of 1 (mark 100%). That misses.", "Undoped oxides' soft modes at room temperature, in r²SCAN+rVV10, PBEsol and the LDA: 11 values are off by a mean 17%, 27% and 15%, or with signs −14%, −27% and −9% (mark 15%). That misses.", "Undoped oxides' lattice constants at room temperature, in r²SCAN+rVV10, PBEsol and the LDA: 12 values are off by a mean 0.2%, 0.3% and 1.2%, or with signs −0.2%, −0.3% and −1.2% (mark 0.5%). That passes.", "Undoped oxides' optical permittivity, which for the first method is PBEsol's on its structure, in r²SCAN+rVV10, PBEsol and the LDA: 7 values are off by a mean 15%, 16% and 15%, or with signs 15%, 16% and 15% (mark 10%). That misses.", "Undoped oxides' gaps, mostly optical ones, in HSE06, the dielectric-dependent hybrid, r²SCAN+rVV10, PBEsol and the LDA: 18 values are off by a mean 8%, 6%, 29%, 42% and 40%, or with signs −2.6%, 3.0%, −29%, −42% and −40% (mark 10%); 11 changes are off by 38%, 20%, 38%, 48% and 43% of their mean size (mark 50%); the sign is right in 10, 11, 10, 9 and 10 of 11 (mark 80%). That passes.", "Undoped rutile TiO₂ is much too soft here. Its permittivity in r²SCAN+rVV10 is about 270 along a and 440 along c, against a measured 90 and 167 at room temperature, and 115 and 251 at 4 K (Samara and Peercy). So it probably turns polar too readily with strain or dopants. In PBEsol even the stress-free crystal distorts, by its vibration at (½, ½, ¼), which the real one doesn't.", "A ferroelectric cell's permittivity is that of one frozen domain. So a dopant or strain that makes it more polar can lower it here, and yet raise it at room temperature, by bringing the Curie point nearer. No such permittivity has a check against measurements.", "A finer k-mesh moved a soft mode's force constant by up to 0.1 eV/Å² in rutile, anatase and SrTiO₃, which is about 3% of a permittivity of 100, and 30% of one of 1,000. Equivalent axes can differ by as much. Four cases were repeated whole on finer meshes, which moved their gaps by under 1%.", "In the first 63 repeats in Quantum ESPRESSO, with other potentials, PBEsol's 1/ε differed by a median 3%. Soft crystals differed more: KTaO₃'s permittivity was about 330 here and 2,500 there, and BaO's 109 and 75.", "A doped cell is one arrangement, and not an average over them. So the arrangement, and the cell's shape, can decide the sign of a change, and of a trend with the share.", "The learned potential slightly favours polar forms. Of the first 135 cells that were searched again from another seed, two ended lower, by 1 and 4 meV per formula unit. "], "doubts": ["Some of these results are doubtful; see the notes after them."], "static_permittivity_along_a_b_c": {"r²SCAN+rVV10": [43.9, 56.5, 103], "PBEsol": [45.8, 58.0, 99.1], "LDA": [42.8, 55.3, 121]}, "mean_static_permittivity": {"r²SCAN+rVV10": 67.9, "PBEsol": 67.6, "LDA": 73.2}, "principal_static_permittivities": {"r²SCAN+rVV10": [35.8, 63.7, 104], "PBEsol": [37.5, 65.1, 100], "LDA": [38.3, 59.4, 122]}, "optical_permittivity_along_a_b_c": {"PBEsol on the r²SCAN+rVV10 structure": [6.09, 6.16, 6.99], "PBEsol": [6.03, 6.1, 6.94], "LDA": [6.23, 6.3, 7.13]}, "along c (the most polarisable axis in PBEsol)": {"static_permittivity's_numerical_range": {"r²SCAN+rVV10": [95.5, 115], "PBEsol": [92.0, 110], "LDA": [107, 149]}, "permittivity_between_fields_of_±1_MV_per_cm": {"r²SCAN+rVV10": 122, "PBEsol": 134, "LDA": 122}, "polarisation_gained_in_each_field_uC_per_cm2": {"r²SCAN+rVV10": [13.33, 8.11], "PBEsol": [15.71, 7.82], "LDA": [12.54, 8.81]}, "energy_stored_in_each_field_J_per_cm3": {"r²SCAN+rVV10": [7.31, 3.92], "PBEsol": [9.11, 3.8], "LDA": [6.34, 4.13]}}, "soft_mode_along_a_b_c_per_cm": {"r²SCAN+rVV10": [204, 54, 57], "PBEsol": [198, 205, 64], "LDA": [211, 61, 50]}, "its_share_of_the_ions'_permittivity": {"r²SCAN+rVV10": [0.19, 0.13, 0.15], "PBEsol": [0.13, 0.12, 0.15], "LDA": [0.15, 0.18, 0.39]}, "the_cell's_lowest_and_highest_optical_vibration_per_cm": {"PBEsol": [50, 834]}, "gap_eV": {"r²SCAN+rVV10": 2.54, "PBEsol": 2.19, "LDA": 2.14, "HSE06": 3.73, "dielectric-dependent hybrid": 3.59}, "dielectric-dependent_hybrid's_share_of_exact_exchange": 0.156, "space_group": {"r²SCAN+rVV10": "P1, whose arrangement is itself polar", "PBEsol": "P1, whose arrangement is itself polar", "LDA": "P1, whose arrangement is itself polar"}, "a_b_c_A": {"r²SCAN+rVV10": [4.626, 4.701, 3.087], "PBEsol": [4.637, 4.708, 3.075], "LDA": [4.573, 4.657, 3.052]}, "angles_deg": {"r²SCAN+rVV10": [90.8, 89.2, 93.7], "PBEsol": [90.7, 89.2, 93.8], "LDA": [90.6, 89.3, 93.3]}, "volume_per_formula_unit_A3": {"r²SCAN+rVV10": 33.49, "PBEsol": 33.48, "LDA": 32.45}, "mean_polar_shift_of_Ti_along_a_b_c_A": {"r²SCAN+rVV10": [-0.052, 0.046, -0.028], "PBEsol": [-0.057, 0.052, -0.03], "LDA": [-0.047, 0.04, -0.02]}, "polarisation_of_the_ions'_shifts_by_formal_charges_uC_per_cm2": {"r²SCAN+rVV10": 11.3, "PBEsol": 12.5, "LDA": 9.9}, "what_explains_them_in_r²SCAN+rVV10": {"by_element": {"Ti": {"mean_bond_A": 1.923, "shortest_bond_A": 1.775, "coordination": 5.2, "largest_shift_A": 0.55, "mean_PBEsol_born_charge_along_a_b_c_e": [5.47, 5.56, 6.5]}, "Nd": {"mean_bond_A": 2.352, "shortest_bond_A": 2.236, "coordination": 6.3, "largest_shift_A": 0.47, "mean_PBEsol_born_charge_along_a_b_c_e": [4.04, 4.14, 4.84]}, "O": {"largest_shift_A": 0.68, "mean_PBEsol_born_charge_along_a_b_c_e": [-2.73, -2.78, -3.25]}}, "framework's_bonds": {"ideal": 93, "lost": 2, "new": 4}, "cations_on_the_sites_beside_each_anion_vacancy": ["Ti Ti Ti"], "valence_edge": {"over_the_mean_potential_at_the_oxygen_cores_eV": 122.63, "elements'_shares": {"O": 0.98}}, "conduction_edge": {"over_the_mean_potential_at_the_oxygen_cores_eV": 125.17, "elements'_shares": {"Ti": 0.94, "O": 0.06}}}, "changes": {"from": "rutile TiO₂, stress-free", "1000 over the mean static permittivity": {"r²SCAN+rVV10": 11.6, "PBEsol": 12.7, "LDA": 9.6, "methods_agree_on_the_sign": "yes"}, "the permittivity between fields of ±1 MV/cm along the most polarisable axis": {"r²SCAN+rVV10": -182.0, "PBEsol": -281.0, "LDA": -150.0, "methods_agree_on_the_sign": "yes"}, "the gap, in eV": {"r²SCAN+rVV10": 0.33, "PBEsol": 0.32, "LDA": 0.3, "HSE06": 0.33, "dielectric-dependent hybrid": 0.59, "methods_agree_on_the_sign": "yes"}}, "r²SCAN+rVV10_structure": {"cell_A": [[4.517, 4.51, 6.175], [4.431, 4.589, -6.172], [-4.815, 4.888, -6.239]], "fractional_positions": {"Ti": "0.1334 0.3453 0.0280; 0.9972 0.9796 0.0045; 0.3879 0.1174 0.0261; 0.0053 0.5101 0.5369; 0.3744 0.6193 0.5012; 0.2475 0.2635 0.5239; 0.6177 0.4021 0.4704; 0.5111 0.0003 0.5051; 0.8900 0.1106 0.5539; 0.2544 0.7338 0.0279; 0.4681 0.5220 0.9496; 0.9042 0.5878 0.0390; 0.7289 0.2589 0.9271; 0.7574 0.7622 0.5128", "Nd": "0.1294 0.9320 0.4618; 0.6087 0.8378 0.0100", "O": "0.0580 0.1560 0.4900; 0.2293 0.2878 0.6981; 0.4356 0.0326 0.6552; 0.0466 0.4782 0.3008; 0.1097 0.5813 0.0096; 0.2551 0.1967 0.2940; 0.1456 0.1530 0.9931; 0.3551 0.3490 0.0147; 0.5861 0.1217 0.9968; 0.0288 0.9595 0.8163; 0.3072 0.7367 0.8213; 0.1688 0.6399 0.5075; 0.3849 0.8279 0.4901; 0.5219 0.4705 0.7964; 0.2148 0.7676 0.1952; 0.4099 0.3988 0.4953; 0.6082 0.5931 0.5057; 0.7656 0.2110 0.7778; 0.4817 0.5532 0.1880; 0.6380 0.1738 0.4723; 0.8492 0.3576 0.5082; 0.9316 0.0363 0.1385; 0.7192 0.7893 0.6858; 0.9830 0.5376 0.7077; 0.5330 0.9772 0.3030; 0.3630 0.9237 0.0037; 0.8053 0.7211 0.3424; 0.6892 0.5625 0.0428; 0.8605 0.8225 0.9912; 0.8981 0.3871 0.9937; 0.8788 0.9367 0.4916"}}, "notes_on_the_results": {"doubts": ["The rutile cell is partly rebuilt, since its framework has 4 bonds that the ideal phase lacks.", "In PBEsol a field of 1 MV/cm polarises it over 50% more than its static permittivity would, so it's probably driven into or near another form, and may not come back.", "In r²SCAN+rVV10, PBEsol and the LDA the cell is polar, so its permittivity may be a frozen ferroelectric's, and far from that at room temperature."]}, "run_times": ["a search with the learned potential PET-MAD, 4 runs (47 atoms): 368 to 677 s each on 16 vCPUs (AMD EPYC).", "a search with the learned potential PET-MAD, 4 runs (47 atoms): 378 to 576 s each on 32 vCPUs (AMD EPYC, Intel Xeon).", "PBEsol relaxation in VASP, 27 runs (47 atoms): 185 to 1,332 s each on 32 vCPUs (AMD EPYC, Intel Xeon).", "PBEsol forces on displaced atoms in VASP, 45 runs (47 atoms): 1,146 to 5,511 s each on 32 vCPUs (AMD EPYC, Intel Xeon).", "r²SCAN+rVV10 relaxation in VASP, 10 runs (47 atoms): 700 to 2,017 s each on 32 vCPUs (AMD EPYC, Intel Xeon).", "PBEsol permittivity and Born charges by perturbation theory in VASP, 5 runs (47 atoms): 2,062 to 4,378 s each on 32 vCPUs (AMD EPYC, Intel Xeon).", "r²SCAN+rVV10 forces on displaced atoms in VASP, 28 runs (47 atoms): 853 to 2,528 s each on 32 vCPUs (AMD EPYC, Intel Xeon).", "LDA relaxation in VASP, 6 runs (47 atoms): 388 to 1,219 s each on 32 vCPUs (AMD EPYC, Intel Xeon).", "LDA forces on displaced atoms in VASP, 27 runs (47 atoms): 179 to 3,431 s each on 32 vCPUs (AMD EPYC, Intel Xeon).", "r²SCAN+rVV10 relaxation under constant forces in VASP, 12 runs (47 atoms): 656 to 4,040 s each on 32 vCPUs (AMD EPYC, Intel Xeon).", "r²SCAN+rVV10 levels on a fine mesh in VASP (47 atoms): 1,324 s on 32 vCPUs (Intel Xeon).", "PBEsol relaxation under constant forces in VASP, 6 runs (47 atoms): 289 to 1,371 s each on 32 vCPUs (AMD EPYC, Intel Xeon).", "PBEsol levels on a fine mesh in VASP, 5 runs (47 atoms): 756 to 1,409 s each on 32 vCPUs (AMD EPYC, Intel Xeon).", "LDA permittivity and Born charges by perturbation theory in VASP, 2 runs (47 atoms): 1,700 to 3,231 s each on 32 vCPUs (AMD EPYC, Intel Xeon).", "LDA relaxation under constant forces in VASP, 5 runs (47 atoms): 323 to 1,225 s each on 32 vCPUs (AMD EPYC).", "LDA levels on a fine mesh in VASP (47 atoms): 917 s on 32 vCPUs (AMD EPYC).", "HSE06 single point in VASP, 4 runs (47 atoms): 1,397 to 1,968 s each on 32 vCPUs (AMD EPYC).", "dielectric-dependent hybrid single point in VASP (47 atoms): 1,350 s on 32 vCPUs (AMD EPYC).", "a relaxation with the learned potential PET-MAD (47 atoms): 114 s on 8 vCPUs (AMD EPYC)."]}